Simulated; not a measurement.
{"formula": "SrCaCoF6", "space_group": "P-31c", "property": "electronic permittivity and Born charges", "method": {"name": "HSE06 perturbation theory, with the ions held, on the structure from r²SCAN+U (U = 2.3 eV on Co), in its magnetic order", "program": "dft", "known_error": "In our tests of HSE06 on 15 magnetic insulators, beside four in which it gave no value or didn't finish, the electronic permittivity was typically 6% from the measured one, and no crystal's mean error was much over 10%, except in two compounds of Eu, whose values were 20 and 51% too high."}, "notes": ["The indices and the reflectance, at normal incidence, hold well below the gap and above the vibrations, and the polarisability is by Clausius and Mossotti's relation. A single permittivity is a mean over directions, and the single index and the reflectance follow from the mean electronic permittivity. The principal indices are listed lowest first, and the birefringence is their spread.", "Tensors have x along a and y in the plane of a and b, and a Born tensor is that of the atom at its site's listed position, with a row for each direction of the field.", "The structure's stability wasn't tested in HSE06.", "The remaining notes are on the crystal's structure and ground state.", "In our tests on five chlorides and bromides, the gap in r²SCAN with a U was up to 1.5 eV too narrow. We have tested no fluoride, whose gap may be several eV too narrow.", "r²SCAN+U can choose the wrong magnetic order, or give one to a crystal that really has none."], "caution": "The crystal's structure or ground state is in some doubt; see the notes after the results.", "values": {"electronic_permittivity": 2.05, "refractive_index": 1.43, "principal_refractive_indices": [1.412, 1.441, 1.441], "birefringence": 0.029, "reflectance_below_the_gap": 0.031, "electronic_polarisability_Å3_per_formula_unit": 8.65, "electronic_permittivity_tensor": [[2.08, 0, 0], [0, 2.08, 0], [0, 0, 1.99]], "born_charges_e": [{"site": "Sr", "mean": 2.45, "tensor": [[2.4, -0.03, 0], [0.03, 2.4, 0], [0, 0, 2.56]]}, {"site": "Ca", "mean": 2.28, "tensor": [[2.46, 0, 0], [0, 2.46, 0], [0, 0, 1.93]]}, {"site": "Co", "mean": 2.09, "tensor": [[2.16, 0, 0], [0, 2.16, 0], [0, 0, 1.94]]}, {"site": "F", "mean": -1.14, "tensor": [[-1.14, -0.1, 0.11], [-0.08, -1.2, -0.34], [0.11, -0.35, -1.07]]}]}, "structure": {"cell": {"a": 5.64, "c": 10.157}, "sites": [["Sr", "2b", 0, 0, 0], ["Ca", "2c", "1/3", "2/3", 0.25], ["Co", "2d", "2/3", "1/3", 0.25], ["F", "12i", 0.0261, 0.3641, 0.6397]], "relaxed_in": "r²SCAN+U (U = 2.3 eV on Co)", "starting_structure": "a calculated one from the Alexandria database"}, "ground_state": {"method": "r²SCAN+U", "program": "dft", "energy_above_hull_meV_per_atom": 75, "magnetic_order": "ferromagnetic", "kind_of_order_is_decided_in_this_method": false}, "notes_on_the_results": {"notes": ["The remaining notes are on the crystal's structure and ground state.", "The magnetic order is undecided, since the lowest states are too close to rank with confidence."]}, "run_times": {"this_property": ["HSE06 single point (18 atoms, 12 k-points, spin-polarised): 89 s on 16 vCPUs (Intel Xeon).", "HSE06 DFPT permittivity and Born charges with their ground state (18 atoms, 12 k-points, further k-points of its own for the field's response, spin-polarised): 6.0 min on 16 vCPUs (Intel Xeon).", "Together these used 2.0 vCPU-hours."]}}